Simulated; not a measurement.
{"formula": "VO2", "space_group": "Pnma", "property": "relaxed structure and formation energy", "method": {"name": "r²SCAN", "program": "dft", "known_error": "On oxides and halides in our tests, it missed measured formation enthalpies by 0.07 eV per atom and volumes by 1% on average. Its competing phases and elements may have used one too. Put on one zero, their energies agreed within 0.13 meV per atom in nine of ten, but about one magnetic run in fifty ended in another state."}, "notes": ["DFT took every step of the relaxation. No distortion of lower symmetry was looked for, except any that an order of spins or orbitals brings, so the crystal may be unstable against one.", "The hull is built from a list of measured and predicted phases of these elements, in the same method. Most of those were relaxed by a learned potential and then loosely by DFT, which in a few left the potential's cell as it was.", "In our tests the cohesive energies of 22 transition metals missed by 0.4 eV per atom on average, and a compound carries its elements' errors in proportion.", "The states at the Fermi level are averaged over about 0.1 eV.", "A label such as O1 counts that element's sites, in the structure's order.", "The formation energy is relative to bcc V and O₂ molecules.", "A real form can lie above another if it is made at high pressure or temperature. DFT can also misrank two forms, as r²SCAN puts rutile above anatase, and hcp Co above bcc.", "Without a U, r²SCAN can turn an insulating oxide or halide with moments into a metal.", "r²SCAN can give a metal moments that are too large, or that the real one lacks, and can choose the wrong order."], "caution": "Some of these results are doubtful; see the notes after them.", "structure": {"cell": {"a": 9.291, "b": 2.835, "c": 4.804}, "sites": [["V", "4c", 0.1371, 0.25, 0.0932], ["O", "4c", 0.2675, 0.25, 0.3803], ["O", "4c", 0.4778, 0.25, 0.713]], "relaxed_in": "r²SCAN", "before_relaxation": {"source": "a measured one from the Crystallography Open Database", "space_group": "Pnma", "cell": {"a": 9.39, "b": 2.93, "c": 4.89}, "sites": [["V", "4c", 0.143, 0.25, 0.088], ["O", "4c", 0.265, 0.25, 0.394], ["O", "4c", 0.487, 0.25, 0.727]]}}, "values": {"formation_energy_eV_per_atom": -2.57, "energy_above_hull_meV_per_atom": 68, "cohesive_energy_eV_per_atom": 6.02, "band_gap_eV": 0.0, "states_at_fermi_level_per_eV_per_atom": 0.41, "unenhanced_sommerfeld_coefficient_mJ_per_K2_per_mol_of_atoms": 0.97, "density_g_per_cm3": 4.35, "volume_Å3_per_atom": 10.55, "magnetic_order": "ferromagnetic", "kind_of_order_is_decided_in_this_method": true, "net_moment_μB_per_formula_unit": 1.0, "dimensions_of_bonding": 3, "is_polar": false, "nearest_neighbours_Å": {"V–O": 1.84}, "neighbours": {"V": "6 O at 1.84 to 2.09 Å [VO₆ octahedron, uneven bonds, angles 79 to 99°]", "O1": "3 V (1 at 1.84 and 2 at 1.96 Å)", "O2": "3 V (2 at 1.87 and 1 at 2.09 Å)"}, "shortest_distances_of_other_pairs_Å": {"V–V": 2.84}, "lowest_mixture_of_other_formulas": [{"formula": "V9O17", "space_group": "P-1", "share_of_atoms": 0.578, "formation_energy_eV_per_atom": -2.653}, {"formula": "V6O13", "space_group": "C2/m", "share_of_atoms": 0.422, "formation_energy_eV_per_atom": -2.591, "structure_is_from": "the Materials Project"}], "energy_above_that_mixture_meV_per_atom": 57}, "measured": ["Measured at an unlisted temperature: a = 9.390 Å, b = 2.930 Å and c = 4.890 Å (Evans and Mrose, American Mineralogist 40, 861, 1955; COD 9000071). The relaxed volume is 6.0% smaller. In the measured cell, the relaxed fractional coordinates put every atom within 0.11 Å of its measured place.", "Measured on VO2 (monoclinic M1, P21/c): band gap 0.6 eV.", "Measured on VO2 (P21/c): band gap 0.6 eV (298 K).", "Measured on VO2 (P21/c): cohesive energy 5.96 eV per atom (heats of formation).", "Measured on V2O4 (monoclinic, P21/c): cohesive energy 5.9241 eV per atom (0 K).", "Measured: density 4 g/cm³ (paramontroseite, orthorhombic).", "Measured on VO2 (P21/c): formation enthalpy -717.6 kJ/mol, or -2.479 eV/atom (298.15 K).", "Measured on VO2 (P21/c): formation enthalpy -715.5 kJ/mol (298 K).", "Measured on VO2 (P21/c): formation enthalpy -714.1 kJ/mol (298 K).", "Measured on VO2 (monoclinic, P21/c): optical gap 0.62 eV (semiconducting phase, just below the 340 K transition, optical measurements).", "Measured: volume 11.21 Å³/atom (diffraction)."], "notes_on_the_results": {"notes": ["Its volume ends 6% smaller than in the measured structure from which it began, which is beyond the usual error.", "Started from a learned potential's guess instead, DFT relaxes the crystal into another form, which isn't clearly lower.", "The crystal lies 68 meV per atom above another structure of this formula, a measured one (COD 1530870) in space group C2/m. That structure has a formation energy of −2.638 eV per atom and 11.3 Å³ per atom, and is listed with 12 atoms in its primitive cell. On its own mesh of k-points, that structure's gap is zero in r²SCAN (a full calculation may find another magnetic order, and a gap that differs by about 1 eV)."]}, "run_times": {"relaxation_and_ground_state": ["r²SCAN single point, 21 runs (12 atoms): from 5 s (168 k-points, light settings) to 34 s (704 k-points, spin-polarised) on 4 vCPUs, summing to 5.0 min.", "r²SCAN single point, 24 runs (spin-polarised): from 6 s (24 atoms, 80 k-points, light settings) to 33 s (48 atoms, 96 k-points) on 16 vCPUs, summing to 5.3 min.", "r²SCAN relaxation, 2 runs (12 atoms, spin-polarised): 40 s (140 k-points, 10 steps) and 44 s (112 k-points, 6 steps) on 4 vCPUs.", "r²SCAN relaxation, 4 runs (spin-polarised): from 10 s (12 atoms, 300 k-points, 5 steps) to 81 s (12 atoms, 704 k-points, 6 steps) on 16 vCPUs, summing to 2.7 min.", "r²SCAN single point with band energies, 3 runs (12 atoms, 704 k-points, spin-polarised): from 11 s (bands at 7 k-points) to 19 s (bands at 302 k-points) on 16 vCPUs (AMD EPYC), summing to 43 s.", "Together these used 2.8 vCPU-hours."]}}